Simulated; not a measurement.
{"formula": "Li2Tl2PaSe4", "space_group": "C2/m", "property": "relaxed structure and formation energy", "method": {"name": "r²SCAN+rVV10", "program": "dft", "known_error": "On compounds of Pa to Cm in our tests, with or without rVV10, it missed over 50 measured formation enthalpies by 0.07 to 0.08 eV per atom and 147 volumes by 2.2% on average. Its competing phases and elements may have used any of our builds. Put on one zero, their energies agreed within 0.13 meV per atom in nine of ten, but about one magnetic run in fifty ended in another state."}, "notes": ["A learned potential took the relaxation's first steps, and DFT finished it. No distortion of lower symmetry was looked for, except any that an order of spins or orbitals brings, so the crystal may be unstable against one.", "The values with spin–orbit coupling rest on a further run, with no atom moved and the spins started along c. All the others leave it out. With Pa to Cm we haven't tested the coupling's effect on the formation energy against measurement, and it can differ much between functionals and between programs.", "The hull is built from a list of measured and predicted phases of these elements, in the same method. Most of those were relaxed by a learned potential and then loosely by DFT, which in a few left the potential's cell as it was.", "In our tests the cohesive energies of Th to Cm missed by up to 1 eV per atom.", "Without spin–orbit coupling, which lowers free atoms of Tl, Pb, Bi and Po, the cohesive energy is too high.", "A label such as Se1 counts that element's sites, in the structure's order.", "The formation energy is relative to bcc Li, hcp Tl, tetragonal Pa and trigonal Se.", "Our list of phases has no other structure of this formula, so none was compared.", "Few compounds of Pa have been made, so a missing competing phase is likelier than usual.", "A partly filled 5f shell has several states in r²SCAN, and a calculation can end in one that is up to 0.1 eV per atom above the lowest, with another gap and another ranking of the magnetic orders.", "The moments on protactinium are the spins alone, without the orbital moment, which opposes the spin and is usually as large or larger. The real moments on protactinium, and their order, may be quite different, or they may vanish.", "Protactinium has no stable isotope, so this crystal is radioactive.", "Its gap is called direct or indirect in the zone of the magnetic cell, which is twice as large as the crystal's primitive cell and folds its bands. r²SCAN puts the filled 5f levels of protactinium too high and the empty ones too low, so the real gap may be much wider than r²SCAN's.", "Its two gaps alone don't show whether spin–orbit coupling has inverted the bands.", "With spin–orbit coupling a gap in r²SCAN+rVV10 is usually too narrow, unless the bands are inverted, so it needn't be nearer the real one than the gap without.", "r²SCAN+rVV10 can choose the wrong magnetic order, or give one to a crystal that really has none."], "values": {"formation_energy_eV_per_atom": -1.176, "energy_above_hull_meV_per_atom": 18, "cohesive_energy_eV_per_atom": 4.02, "band_gap_eV": 0.8, "gap_is_direct": true, "least_direct_gap_eV": 0.8, "density_g_per_cm3": 6.89, "volume_Å3_per_atom": 25.98, "magnetic_order": "antiferromagnetic", "kind_of_order_is_decided_in_this_method": true, "net_moment_μB_per_formula_unit": 0.0, "formation_energy_with_spin_orbit_eV_per_atom": -1.142, "band_gap_with_spin_orbit_eV": 0.54, "dimensions_of_bonding": 3, "is_polar": false, "nearest_neighbours_Å": {"Li–Se": 2.54, "Pa–Se": 2.87, "Tl–Se": 3.33}, "neighbours": {"Li": "4 Se (3 at 2.54 and 1 at 2.58 Å), 2 Li at 2.92 Å and 1 Tl at 3.53 Å [LiSe₄ tetrahedron, angles 105 to 114°]", "Tl": "7 Se at 3.33 to 3.54 Å and 1 Li at 3.53 Å", "Pa": "6 Se at 2.87 Å [PaSe₆ octahedron, angles 84 to 96°]", "Se1": "3 Li (2 at 2.54 and 1 at 2.58 Å), 1 Pa at 2.87 Å and 3 Tl (2 at 3.33 and 1 at 3.35 Å)", "Se2": "1 Li at 2.54 Å, 2 Pa at 2.87 Å and 4 Tl (2 at 3.49 and 2 at 3.54 Å)"}, "shortest_distances_of_other_pairs_Å": {"Li–Pa": 3.56}, "lowest_mixture_of_other_formulas": [{"formula": "Tl2PaSe3", "space_group": "Fddd", "share_of_atoms": 0.667, "formation_energy_eV_per_atom": -1.08, "structure_is_from": "Alexandria"}, {"formula": "Li2Se", "space_group": "Fm-3m", "share_of_atoms": 0.333, "formation_energy_eV_per_atom": -1.42, "structure_is_from": "the Materials Project"}], "energy_above_that_mixture_meV_per_atom": 18}, "structure": {"cell": {"a": 15.38, "b": 4.26, "c": 7.642, "beta": 110.94}, "sites": [["Li", "4i", 0.3166, 0, 0.01], ["Tl", "4i", 0.1397, 0, 0.5625], ["Pa", "2a", 0, 0, 0], ["Se", "4i", 0.1989, 0, 0.1808], ["Se", "4i", 0.4839, 0, 0.2391]], "relaxed_in": "r²SCAN+rVV10", "before_relaxation": {"source": "a calculated one from the Alexandria database", "space_group": "C2/m", "cell": {"a": 15.513, "b": 4.27, "c": 7.764, "beta": 110.62}, "sites": [["Li", "4i", 0.3175, 0, 0.0122], ["Tl", "4i", 0.1398, 0, 0.5655], ["Pa", "2a", 0, 0, 0], ["Se", "4i", 0.1967, 0, 0.1774], ["Se", "4i", 0.4843, 0, 0.236]]}}, "notes_on_the_results": {"notes": ["Through its 4 Se, Li shares edges with 2 Li, 3 Tl and 2 Pa, and corners with 2 Li (Li–Se–Li 114°), 7 Tl and 1 Pa. Through its 7 Se, Tl shares faces with 3 Tl and 1 Pa, edges with 3 Li, 4 Tl and 1 Pa, and corners with 7 Li and 6 Pa. Through its 6 Se, Pa shares faces with 2 Tl, edges with 4 Li, 2 Tl and 2 Pa, and corners with 2 Li and 12 Tl."]}, "run_times": {"relaxation_and_ground_state": ["The learned potential PET-MAD, first guess at the structure, which DFT may not use (9 atoms): 19 s on 4 vCPUs (AMD EPYC).", "r²SCAN+rVV10 single point (9 atoms, 48 k-points, spin-polarised): 15 s on 4 vCPUs (AMD EPYC).", "r²SCAN+rVV10 single point, 9 runs (light settings): from 8 s (9 atoms, 200 k-points) to 24 s (18 atoms, 120 k-points, spin-polarised) on 16 vCPUs, summing to 2.4 min.", "r²SCAN+rVV10 relaxation, 3 runs (spin-polarised): from 34 s (18 atoms, 120 k-points, 2 steps) to 59 s (18 atoms, 48 k-points, 7 steps) on 16 vCPUs (Intel Xeon), summing to 2.2 min.", "r²SCAN+rVV10 single point, 2 runs (9 atoms, spin-polarised, light settings): 25 s (240 k-points) and 29 s (192 k-points) on 16 vCPUs (Intel Xeon).", "r²SCAN+rVV10 relaxation (9 atoms, 432 k-points, spin-polarised, 2 steps): 3.1 min on 16 vCPUs (Intel Xeon).", "r²SCAN+rVV10 single point with band energies, 3 runs (18 atoms, spin-polarised): from 12 s (36 k-points, bands at 16 k-points) to 1.8 min (120 k-points, bands at 162 k-points) on 16 vCPUs, summing to 2.6 min.", "r²SCAN+rVV10+SOC single point with band energies, 2 runs (18 atoms, 36 k-points): 41 s (bands at 16 k-points) and 2.1 min (with a search for the band edges over many further k-points) on 16 vCPUs.", "Together these used 3.8 vCPU-hours."]}}